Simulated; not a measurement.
{"formula": "V4GaAlN2", "space_group": "P-6m2", "property": "surface energy and work function", "of": {"face": "(1 0 -1 0)", "terminations": ["Al (out of V2Al), with 2 V (out of V2Ga) at 0.84 Å and 2 N at 1.65 Å beneath it as cut", "Ga (out of V2Ga), with 2 V (out of V2Al) at 0.84 Å and 2 N at 1.65 Å beneath it as cut"]}, "method": {"name": "r²SCAN on a slab", "program": "dft", "known_error": "In our r²SCAN tests on four faces of Fe and Ni, work functions were 0.25 to 1.0 eV too low, and Fe's mean surface energy matched measurement; other magnets' are untested."}, "notes": ["The slab was started in the crystal's magnetic order, and no other was tried at the face.", "The surface stress is rough: in our test on one face of a metal, it went from 0.8 to 1.9 N/m with the mesh and the thickness.", "The moments are sizes, for each element's outermost atoms, however deep those lie. Each is within a sphere whose radius is about 0.4 of its atom's shortest bond, so a change in that bond at the face changes the value by that alone.", "The cut isn't flat, but goes round some atoms.", "The cut breaks 31.8 V–V (2.82 to 2.86 Å), 10.6 V–N (2.01 Å), 5.3 Al–Al (2.86 Å), 5.3 Ga–Ga (2.86 Å), 5.3 V–Al (2.72 Å) and 5.3 V–Ga (2.67 Å) bonds per nm², for the two new faces together.", "The slab's two sides differ, so its energy and stress are their means, and any pair of numbers is in the order of the terminations.", "The slab is bare and stoichiometric. A learned potential (PET-OMat) chose its cut and starting positions, from which r²SCAN relaxed it, with its middle held. A reconstruction may have been missed, and no other thickness was tried.", "The remaining notes are on the crystal's structure and ground state.", "r²SCAN can give a metal moments that are too large, or that the real one lacks, and can choose the wrong order."], "caution": "The crystal's structure or ground state is in some doubt; see the notes after the results.", "values": {"mean_surface_energy_J_per_m2": 1.73, "work_function_eV": [3.96, 3.95], "mean_tensile_surface_stress_averaged_over_directions_N_per_m": 1.8, "outer_atoms_move_out_from_slab_middle_A": [{"Al": -0.11}, {"Ga": -0.09}], "moment_within_spheres_of_topmost_atoms_μB": [{"V": 1.03}, {"V": 1.06}], "their_moment_within_spheres_in_the_crystal_μB": [{"V": 0.72}, {"V": 0.74}]}, "structure": {"cell": {"a": 2.862, "c": 13.137}, "sites": [["V", "2g", 0, 0, 0.3348], ["V", "2h", "1/3", "2/3", 0.1614], ["Ga", "1a", 0, 0, 0], ["Al", "1d", "1/3", "2/3", 0.5], ["N", "2i", "2/3", "1/3", 0.2478]], "relaxed_in": "r²SCAN", "starting_structure": "a calculated one, made by putting other elements into a structure from the Materials Project or the Crystallography Open Database and relaxing it with the learned potential PET-OMat", "slab": {"atoms": 48, "thickness_A": 14.8, "surface_cell": {"a": 2.87, "b": 13.14, "gamma": 90.0}}}, "ground_state": {"method": "r²SCAN", "program": "dft", "energy_above_hull_meV_per_atom": 46, "magnetic_order": "antiferromagnetic"}, "notes_on_the_results": {"notes": ["The remaining notes are on the crystal's structure and ground state.", "In its magnetic order, a distortion strains the crystal by up to 0.3%, which is averaged out in the structure that is given."]}, "run_times": {"this_property": ["The learned potential PET-OMat, first guess at the structure, which DFT may not use (16 atoms): 12 s on 4 vCPUs (AMD EPYC).", "The learned potential PET-OMat, screening and relaxations of candidate slabs, 4 runs: from 78 s (at most 96 atoms, 1 face) to 3.9 min (at most 96 atoms, 9 faces) on 16 vCPUs, summing to 8.2 min.", "r²SCAN relaxation in a fixed cell, 4 runs (spin-polarised, cell with vacuum): from 30 s (16 atoms, 104 k-points, 4 steps) to 9.7 min (80 atoms, 21 k-points, 7 steps) on 16 vCPUs, summing to 13 min.", "r²SCAN single point, 4 runs (spin-polarised): from 46 s (16 atoms, 1,330 k-points) to 3.4 min (48 atoms, 95 k-points, cell with vacuum) on 16 vCPUs, summing to 9.2 min.", "r²SCAN single point, 2 runs (16 atoms, spin-polarised): 4.1 min (1,045 k-points) and 12 min (209 k-points, cell with vacuum) on 4 vCPUs.", "r²SCAN single point, 2 runs (spin-polarised, cell with vacuum): 8 s (32 atoms, 114 k-points) and 14 s (80 atoms, 50 k-points) on one H100 GPU.", "r²SCAN relaxation in a fixed cell (80 atoms, 21 k-points, spin-polarised, cell with vacuum, 6 steps): 12 min on 16 vCPUs (Intel Xeon).", "r²SCAN single point (80 atoms, 50 k-points, spin-polarised, cell with vacuum): 18 min on 16 vCPUs (Intel Xeon).", "Together these used 17 vCPU-hours and 22 s of an H100.", "These runs were for 5 cuts of its faces together."]}}